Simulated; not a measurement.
{"formula": "Ac3Al2MoO9", "space_group": "P-3m1", "property": "refractive index and optical absorption", "method": {"name": "r²SCAN+U by independent particles, moved to HSE06's gap, without excitons, local fields, phonons or spin–orbit coupling", "program": "dft", "known_error": "We have no test on magnets, and in our tests on 54 other crystals with direct gaps over 1.2 eV, it missed the refractive index measured below the gap by 3% on average."}, "notes": ["In a magnet one shift for all transitions is crude, and those within an ion's own shell, which colour many such crystals, are missing.", "Spin–orbit coupling, which is left out, may change the gap and this spectrum.", "The onsets share the error of HSE06's gap. In our one test on a magnet of a 4d or 5d metal HSE06's gap was about 2 eV wider than the measured one, and in 44 magnetic insulators of 3d metals it missed by 0.7 eV on average.", "The remaining notes are on the crystal's structure and ground state.", "The gap in r²SCAN+U may be too narrow, but a U on Mo or W can also open a gap in a crystal that is really a metal.", "r²SCAN+U can choose the wrong magnetic order, or give one to a crystal that really has none."], "caution": "Some of these results are doubtful; see the notes after them.", "values": {"refractive_index_at_long_wavelengths": 2.13, "electronic_permittivity": 4.54, "refractive_index_at_589_nm": 2.18, "birefringence_at_long_wavelengths": 0.005, "birefringence_at_589_nm": 0.007, "abbe_number": 33, "onset_of_direct_absorption_at_1_per_μm_eV": 3.6, "onset_above_band_gap_eV": 0.98, "onset_of_direct_absorption_at_10_per_μm_eV": 5.82, "direct_absorption_at_589_nm_per_μm": 0, "efficiency_of_an_ideal_solar_cell_0.5_μm_thick_by_direct_absorption_percent": 1.3}, "structure": {"cell": {"a": 5.563, "c": 6.866}, "sites": [["Al", "2d", "1/3", "2/3", 0.16], ["Ac", "1a", 0, 0, 0], ["Ac", "2d", "1/3", "2/3", 0.6725], ["Mo", "1b", 0, 0, 0.5], ["O", "3e", 0.5, 0, 0], ["O", "6i", 0.1741, 0.8259, 0.3198]], "relaxed_in": "r²SCAN+U (U = 2.7 eV on Mo)", "starting_structure": "a calculated one from the Alexandria database"}, "ground_state": {"method": "r²SCAN+U", "program": "dft", "energy_above_hull_meV_per_atom": 26, "magnetic_order": "antiferromagnetic"}, "notes_on_the_results": {"notes": ["Every transition is moved down by 0.02 eV, which makes the least direct gap 2.96 eV, as in HSE06. The band gap in HSE06 is 2.61 eV, and without phonons nothing is absorbed between the two.", "The transition across r²SCAN+U's least direct gap is forbidden or nearly so: its Kane energy 2|p|²/m is under 0.01 eV. The first transition at that point whose mean Kane energy is 1 eV or more lies 2.95 eV higher.", "Direct absorption that is under 1 per μm, but can still matter in a thick piece, begins at the least direct gap of 2.96 eV.", "Some polarisation reaches 1 per μm at 3.50 eV, and at 3.68 eV all of them do, a spread of 0.17 eV. By axis, it is first reached at 3.65 eV across c and 3.50 eV along c.", "Up to 10 eV, the mean ε₂, smoothed by 0.1 eV, has peaks of 0.65 at 4.0 eV, 6.9 at 7.8 eV and 6.9 at 8.9 eV.", "Sunlight (AM1.5G) offers 4.9 mA/cm² above the band gap of 2.61 eV, of which a film 500 nm thick on a mirror, with no reflection at its front, absorbs 0.6 by direct transitions. With only the radiative loss of a perfect absorber with that gap, a film's efficiency would be 1.3%. With so indirect a gap a real film also absorbs with a phonon's help, as silicon does, and could be far more efficient.", "The order of its spins splits polarisations that the given structure makes alike, so the spread of the onsets is unsure, and the birefringence may owe something to that order.", "HSE06 can hold up moments and open a false gap in a compound of a 4d or 5d metal that is really a metal, as many ruthenates and molybdates are.", "The remaining notes are on the crystal's structure and ground state.", "A non-collinear magnetic order, of which none was calculated, is likely to be lower."]}, "run_times": {"this_property": ["HSE06 single point with band energies (30 atoms, 12 k-points, bands at 3 k-points, spin-polarised): 35 s on 32 vCPUs (AMD EPYC).", "PBEsol+U single point (30 atoms, 12 k-points, spin-polarised): 19 s on 4 vCPUs (AMD EPYC).", "HSE06 single point (30 atoms, 12 k-points, spin-polarised): 20 s on 32 vCPUs (AMD EPYC).", "r²SCAN+U single point with independent-particle optics, 2 runs (30 atoms, 144 k-points, spin-polarised): 59 s (1 k-point for the optics, 127 empty bands) and 76 min (165 empty bands, k·p interpolation between the k-points) on 16 vCPUs.", "Together these used 21 vCPU-hours."]}}